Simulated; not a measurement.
{"formula": "TbCu4In", "space_group": "F-43m", "property": "plasma frequency and Fermi velocity", "method": {"name": "r²SCAN", "program": "Our DFT code and BoltzTraP2 26.3.1", "known_error": "In our tests on 28 metals, its plasma frequencies missed the measured ones by 13% in the median and were mostly too high, most of all in the magnets Fe and FeSn, at 1.7 and 2.6 times the measured."}, "notes": ["BoltzTraP2 interpolated the bands from 195 irreducible k-points. The sums over the Fermi surface are at 300 K, without spin–orbit coupling. The plasma frequency is Drude's, unscreened. All electrons are taken to have one mean free path λ, which isn't calculated. Correlations that make electrons heavier are left out.", "The remaining notes are on the crystal's structure and ground state.", "Tb is calculated as trivalent, with its 4f electrons held in the core, so their moment and levels are left out. Its PAW file is pslibrary's, regenerated with an added f projector that was set by agreement with VASP."], "caution": "Some of these results are doubtful; see the notes after them.", "values": {"plasma_frequency_eV": 0.97, "rms_fermi_velocity_1e5_m_per_s": 3.83, "resistivity_times_mean_free_path_1e-16_ohm_m2": 248}, "structure": {"cell": {"a": 7.178}, "sites": [["Tb", "4a", 0, 0, 0], ["Cu", "16e", 0.6245, 0.6245, 0.6245], ["In", "4c", 0.25, 0.25, 0.25]], "relaxed_in": "r²SCAN", "starting_structure": "a calculated one from the Materials Project"}, "ground_state": {"method": "r²SCAN", "program": "our DFT code", "energy_above_hull_meV_per_atom": 0, "magnetic_order_without_4f_moments": "none"}, "notes_on_the_results": {"notes": ["On their own k-mesh, these sums have 0.038 states per eV and atom at the Fermi level.", "In this method it has few carriers, whose number rests on a slight overlap of the bands, so these figures are only rough."]}, "run_times": {"this_property": ["Our DFT code, r²SCAN single point with band energies, 5 runs (6 atoms, 8×8×8 k-mesh): from 13 s (bands at 35 k-points) to 35 s (bands at 320 k-points) on 4 vCPUs (AMD EPYC), summing to 1.9 min.", "BoltzTraP2, band interpolation and Boltzmann transport, 3 runs (6 atoms, 3 bands): from 4 s (35 irreducible k-points) to 5 s (195 irreducible k-points) on 4 vCPUs (AMD EPYC), summing to 13 s.", "Together these used 8.3 vCPU-minutes."]}}